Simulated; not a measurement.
{"formula": "LiMgCd6", "space_group": "P-6m2", "property": "orbital make-up of the electronic states", "method": {"name": "r²SCAN, with Löwdin's projections of the states", "program": "our DFT code", "known_error": "In our tests on 61 crystals, our DFT code and VASP agreed within 0.05 eV on a centre and 1 point on a share nine times in ten, but another choice of orbitals often changes a share by 10 to 60% of itself, and typically moves a centre by 0.1 eV, or by 0.3 for an early metal's d and 0.7 for a metal's p."}, "notes": ["Our DFT code projects the states on free atoms' orbitals, made orthogonal by Löwdin's method, and our own script averages over energy, so counts and shares are approximate.", "A shell's centre is the mean energy of the middle 80% of its filled states, over all its element's atoms, and its marks are the means around their 10% and 90% points. Its count includes its share of the bonds, so a formally empty shell has one too.", "In our tests against measurement (in arXiv:1505.05245 and arXiv:2007.11150), r²SCAN put the d states of Zn and Cd 1.6 to 3.2 eV too high.", "Energies are from the Fermi level, and states are counted down to −17 eV. A shell may have gaps between its marks, so its centre is a mean and needn't be a level. Weight in a distant band can pull a mark far out, and the centre too.", "Densities of states are of both spins, and are converged to about 5%, except beside narrow peaks and in dips. Those at the Fermi level are averaged over about 0.1 eV, so beside a steep edge they take in its tail."], "caution": "Some of these results are doubtful; see the notes after them.", "values": {"filled_shells": {"Cd 4d": {"electrons_per_atom": 10.0, "centre_eV": -9.45, "lower_mark_eV": -10.0, "upper_mark_eV": -8.9}}, "states_at_the_fermi_level_per_eV_per_atom": 0.26, "mean_states_per_eV_per_atom_in_ranges_from_the_fermi_level": {"−1.5 to 0 eV": 0.3, "−0.3 to 0 eV": 0.26, "0 to 0.3 eV": 0.27, "0 to 1.5 eV": 0.29}, "shares_at_the_fermi_level_percent": {"Cd 4d": 1, "the rest": 99}, "states_at_the_fermi_level_per_eV_per_atom_of_its_element": {"Cd 4d": 0.004}}, "structure": {"cell": {"a": 6.201, "c": 4.881}, "sites": [["Li", "1a", 0, 0, 0], ["Mg", "1d", "1/3", "2/3", 0.5], ["Cd", "3j", 0.5007, 0.4993, 0], ["Cd", "3k", 0.8373, 0.1627, 0.5]], "relaxed_in": "r²SCAN", "starting_structure": "a calculated one from the Alexandria database"}, "ground_state": {"method": "r²SCAN", "program": "our DFT code", "energy_above_hull_meV_per_atom": 0, "magnetic_order": "none"}, "notes_on_the_results": {"notes": ["Within 1.5 eV of the Fermi level the density of states, per eV and atom and averaged over about 0.1 eV, is highest (0.35) at −1.25 eV. Within 1.5 eV of the Fermi level it is lowest (0.22) at +0.50 eV.", "The rest of the states lies in shells that aren't named, such as most elements' outer s, or in no orbital, as between the atoms. At the Fermi level it is so large that the named shells are a poor description. Most metals' empty p shells aren't projected on, so their neighbours' counts and shares take in part of that weight."]}, "run_times": {"this_property": ["Our DFT code, r²SCAN single point with density of states (8 atoms, 7×7×7 k-mesh, 2,016-point k-mesh for the density of states): 1.7 min on 4 vCPUs (Intel Xeon)."]}}